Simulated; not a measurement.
{"formula": "Ba2ScPaO6", "space_group": "Fm-3m", "property": "refractive index and optical absorption", "method": {"name": "r²SCAN by independent particles, moved to HSE06's gap, without excitons, local fields, phonons or spin–orbit coupling", "program": "dft", "known_error": "In our tests on 54 crystals with direct gaps over 1.2 eV, it missed the refractive index measured below the gap by 3% on average, while Abbe numbers were about a quarter too high, and absorption near the edge was often only half the measured."}, "notes": ["If p, d or f levels of Pa form a band edge, spin–orbit coupling mixes them, which can brighten a weak or forbidden transition, though not one that parity forbids. r²SCAN misplaces the f levels of Pa, so the transitions from or to them are unreliable.", "The onsets share the error of HSE06's gap. In our three tests on gaps that end in an empty f level, HSE06 without spin–orbit coupling lay 0 to 1.1 eV above the measured optical gap.", "Coordinates of k are in the reciprocal axes of the conventional cell.", "The remaining notes are on the crystal's structure and ground state.", "Few compounds of Pa have been made, so a missing competing phase is likelier than usual.", "Where empty 5f levels set the gap, that in r²SCAN can be far narrower than a hybrid functional's, and we haven't tested it against measurement.", "With spin–orbit coupling a gap in r²SCAN is usually too narrow, so it needn't be nearer the real one than the gap without."], "caution": "Some of these results are doubtful; see the notes after them.", "structure": {"cell": {"a": 8.56}, "sites": [["Ba", "8c", 0.25, 0.25, 0.25], ["Sc", "4a", 0, 0, 0], ["Pa", "4b", 0.5, 0.5, 0.5], ["O", "24e", 0.2466, 0, 0]], "relaxed_in": "r²SCAN", "starting_structure": "a calculated one from the Materials Project"}, "values": {"refractive_index_at_long_wavelengths": 1.97, "electronic_permittivity": 3.88, "refractive_index_at_589_nm": 2.0, "abbe_number": 44, "onset_of_direct_absorption_at_1_per_μm_eV": 6.05, "onset_above_band_gap_eV": 0.63, "onset_of_direct_absorption_at_10_per_μm_eV": 6.14, "direct_absorption_at_589_nm_per_μm": 0, "efficiency_of_an_ideal_solar_cell_0.5_μm_thick_by_direct_absorption_percent": 0.0}, "ground_state": {"method": "r²SCAN", "program": "dft", "energy_above_hull_meV_per_atom": 5, "magnetic_order": "none"}, "notes_on_the_results": {"notes": ["Every transition is moved up by 1.62 eV, which makes the least direct gap 5.46 eV, as in HSE06. The band gap in HSE06 is 5.41 eV, and without phonons nothing is absorbed between the two.", "The transition across r²SCAN's least direct gap, at a point near k = (1, 0.4, 0), is forbidden or nearly so: its Kane energy 2|p|²/m is under 0.01 eV. The first transition at that point whose mean Kane energy is 1 eV or more lies 2.88 eV higher.", "Direct absorption that is under 1 per μm, but can still matter in a thick piece, begins at the least direct gap of 5.46 eV.", "Up to 12 eV, the mean ε₂, smoothed by 0.1 eV, has peaks of 6.0 at 8.6 eV and 6.3 at 10.1 eV.", "Spin–orbit coupling, which is left out, narrows the least direct gap by 0.29 eV, and may move the onsets by as much.", "The remaining notes are on the crystal's structure and ground state.", "The crystal lies 5 meV per atom above another structure of this formula, one from our own calculations in space group I4/m."]}, "run_times": {"this_property": ["HSE06 single point with band energies (10 atoms, 3×3×3 k-mesh, bands at 5 k-points): 28 s on 16 vCPUs (AMD EPYC).", "r²SCAN single point with independent-particle optics (10 atoms, 5×5×5 k-mesh, 100 bands, k·p interpolation between the k-points): 16 s on 4 vCPUs (AMD EPYC).", "r²SCAN single point with independent-particle optics (10 atoms, 5×5×5 k-mesh, 1 k-point for the optics, 46 empty bands): 6 s on 4 vCPUs (AMD EPYC).", "Together these used 8.9 vCPU-minutes."]}}